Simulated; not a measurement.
{"formula": "C7H6BrN3O", "space_group": "P-1", "property": "band gap under pressure", "method": {"name": "r²SCAN+rVV10, from cells of slightly less and more volume with the shape and atoms relaxed, at 0 K", "program": "dft", "known_error": "In our tests of r²SCAN on nine mostly stiff crystals without moments, the gap's dE/d ln V was on average 1.0 eV from the measured one and its dE/dP 7 meV per GPa, though a soft crystal's error per GPa can be many times that."}, "notes": ["Its molecules, chains or layers are only weakly bound to one another, so the modulus, and any slope per GPa, is rough.", "The remaining notes are on the crystal's structure and ground state.", "In a crystal of molecules, the gap in r²SCAN+rVV10 was typically 35 to 45% narrower than by G₀W₀ in our tests."], "structure": {"cell": {"a": 4.322, "b": 9.426, "c": 10.265, "alpha": 115.71, "beta": 95.29, "gamma": 90.12}, "sites": [["C", "2i", 0.0424, 0.3838, 0.1599], ["C", "2i", 0.0472, 0.4867, 0.7175], ["C", "2i", 0.0819, 0.8061, 0.3976], ["C", "2i", 0.0697, 0.7654, 0.8706], ["C", "2i", 0.2637, 0.7727, 0.772], ["C", "2i", 0.2785, 0.6031, 0.1742], ["C", "2i", 0.3433, 0.6383, 0.6543], ["H", "2i", 0.0098, 0.8689, 0.9636], ["H", "2i", -0.0309, 0.8022, 0.4867], ["H", "2i", 0.0526, 0.1254, 0.6483], ["H", "2i", 0.3157, 0.8602, 0.4378], ["H", "2i", 0.3531, 0.3813, 0.0041], ["H", "2i", 0.4988, 0.646, 0.5801], ["O", "2i", 0.4418, 0.6941, 0.1489], ["N", "2i", 0.1007, 0.6461, 0.2888], ["N", "2i", 0.2398, 0.4423, 0.0954], ["N", "2i", 0.2365, 0.4928, 0.6268], ["Br", "2i", 0.4242, 0.9721, 0.7981]], "relaxed_in": "r²SCAN+rVV10", "starting_structure": "a measured one from the Crystallography Open Database"}, "values": {"gap_slope_with_pressure_meV_per_GPa": -114, "gap_slope_with_log_volume_eV": 1.63, "least_direct_gap_slope_with_log_volume_eV": 1.44, "hydrostatic_bulk_modulus_GPa": 14.3}, "ground_state": {"method": "r²SCAN+rVV10", "program": "dft", "energy_above_hull_meV_per_atom": 230, "band_gap_eV": 3.1, "magnetic_order": "none"}, "notes_on_the_results": {"notes": ["With 2% less and more volume (steps of 0.02 in ln V), and the shape and atoms relaxed, the pressure changes by +0.31 and −0.26 GPa, which is a bulk modulus of 14.3 GPa. Each 1% of volume changes a by 0.47%, b by 0.24% and c by 0.21%, and the angles too.", "The r²SCAN+rVV10 gap changes by −33 meV when squeezed and by +32 meV when stretched, so dE/d ln V is 1.63 eV and dE/dP is −114.2 meV per GPa.", "The least direct gap changes by −29 meV when squeezed and by +29 meV when stretched, so its dE/d ln V is 1.44 eV and its dE/dP is −100.9 meV per GPa.", "The remaining notes are on the crystal's structure and ground state.", "Its volume ends 6% smaller than in the measured structure from which it began. The calculation leaves out thermal and zero-point expansion."]}, "run_times": {"this_property": ["r²SCAN+rVV10 relaxation in a fixed cell, 11 runs (36 atoms, 120 k-points): from 21 s (4 steps) to 1.7 min (10 steps) on 16 vCPUs, summing to 7.7 min.", "r²SCAN+rVV10 single point with band energies, 3 runs (36 atoms, 36 k-points, bands at 69 k-points): 8 to 11 s each on 16 vCPUs (AMD EPYC), summing to 29 s.", "Together these used 2.2 vCPU-hours."]}}